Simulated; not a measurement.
{"formula": "Ca3Pd4Ge4", "space_group": "I-43m", "property": "orbital make-up of the electronic states", "method": {"name": "r²SCAN, with Löwdin's projections of the states", "program": "our DFT code", "known_error": "In our tests on 61 crystals, our DFT code and VASP agreed within 0.05 eV on a centre and 1 point on a share nine times in ten, but another choice of orbitals often changes a share by 10 to 60% of itself, and typically moves a centre by 0.1 eV, or by 0.3 for an early metal's d and 0.7 for a metal's p."}, "notes": ["Our DFT code projects the states on free atoms' orbitals, made orthogonal by Löwdin's method, and our own script averages over energy, so counts and shares are approximate.", "A shell's centre is the mean energy of the middle 80% of its filled states, over all its element's atoms, and its marks are the means around their 10% and 90% points. Its count includes its share of the bonds, so a formally empty shell has one too.", "Energies are from the Fermi level, and states are counted down to −12 eV, or −17 for Ge 4s and Ge 4p. A shell may have gaps between its marks, so its centre is a mean and needn't be a level. Weight in a distant band can pull a mark far out, and the centre too.", "Densities of states are of both spins, and are converged to about 5%, except beside narrow peaks and in dips. Those at the Fermi level are averaged over about 0.1 eV, so beside a steep edge they take in its tail.", "The rest of the states lies in shells that aren't named, such as most elements' outer s, or in no orbital, as between the atoms. Most metals' empty p shells aren't projected on, so their neighbours' counts and shares take in part of that weight.", "The empty d shell of Ca is projected on for the shares, and not for the counts.", "The d shell of Ca is wide enough to take in part of the neighbours' states, so its weight at the Fermi level can be too high."], "caution": "The crystal's structure or ground state is in some doubt; see the notes after the results.", "structure": {"cell": {"a": 7.693}, "sites": [["Ca", "6b", 0, 0.5, 0.5], ["Pd", "8c", 0.14, 0.14, 0.14], ["Ge", "8c", 0.3166, 0.3166, 0.3166]], "relaxed_in": "r²SCAN", "starting_structure": "a guess, made by putting other elements into a known structure and scaling its cell"}, "values": {"filled_shells": {"Pd 4d": {"electrons_per_atom": 9.3, "centre_eV": -3.82, "lower_mark_eV": -5.3, "upper_mark_eV": -2.2}, "Ge 4s": {"electrons_per_atom": 1.6, "centre_eV": -8.92, "lower_mark_eV": -10.1, "upper_mark_eV": -3.3}, "Ge 4p": {"electrons_per_atom": 3.3, "centre_eV": -2.96, "lower_mark_eV": -5.2, "upper_mark_eV": -0.4}}, "states_at_the_fermi_level_per_eV_per_atom": 0.47, "mean_states_per_eV_per_atom_in_ranges_from_the_fermi_level": {"−1.5 to 0 eV": 0.44, "−0.3 to 0 eV": 0.54, "0 to 0.3 eV": 0.41, "0 to 1.5 eV": 0.37}, "shares_at_the_fermi_level_percent": {"Ge 4p": 45, "Pd 4d": 24, "Ca 3d": 22, "Ge 4s": 3, "the rest": 7}, "states_at_the_fermi_level_per_eV_per_atom_of_its_element": {"Ca 3d": 0.38, "Pd 4d": 0.31, "Ge 4s": 0.035, "Ge 4p": 0.57}}, "ground_state": {"method": "r²SCAN", "program": "our DFT code", "energy_above_hull_meV_per_atom": 105, "magnetic_order": "none"}, "notes_on_the_results": {"notes": ["Within 1.5 eV of the Fermi level the density of states, per eV and atom and averaged over about 0.1 eV, is highest (0.64) at −0.35 eV. It stays above half of that from −0.62 to +0.58 eV. Within 1.5 eV of the Fermi level it is lowest (0.24) at −0.95 eV.", "The remaining notes are on the crystal's structure and ground state.", "Another structure of this formula, one from OQMD in space group Immm, lies 78 meV per atom below the crystal."]}, "run_times": {"this_property": ["Our DFT code, r²SCAN single point with density of states, 2 runs (11 atoms, 7×7×7 k-mesh, 12×12×12 k-mesh for the density of states): 15 to 28 s each on 16 vCPUs.", "Of these, the runs added for the analysis of the shells (methods run: r²SCAN) used 7.5 vCPU-minutes.", "Of these, the runs added for the analysis of the Fermi level (methods run: r²SCAN) used 4.0 vCPU-minutes.", "A calculation may also rest on runs that weren't added for it."]}}